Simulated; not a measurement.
{"material": "amorphous SiO₂/largely crystalline HfO₂ with an oxide layer of 50% Bi and 50% Sn, at 3.6×10¹⁴ cations/cm²", "family": "thinner and thicker dipole layers between amorphous silica and largely crystalline hafnia", "design": {"dopant": "Bi", "codopant": "Sn", "share": 50, "cations": 4}, "added_cations_1e14_per_cm2": {"Bi": 1.81, "Sn": 1.81}, "method": "Learned potentials made this structure. NEP89 quenched the two films, and PET-MAD relaxed them, and then, with every mass set to 25 u, melted the middle of the stack at 5000 K, held it at 3200 K for 4.5 ps, cooled it to 1400 K in 9 ps and then to 100 K, and relaxed it. r²SCAN at 500 eV (PAW, Γ point, dipole correction) then relaxed it for up to 12 steps, towards 0.12 eV/Å. Atoms tagged 0 stayed where the potentials put them, and those tagged 2 moved as one body. The undoped stacks' and crystalline oxides' values were calculated beforehand in the DFT code, with the same PAW files. A threshold shift is the vacuum step of a blank, which is the same stack with a layer of HfO₂, less this stack's. The blank's layer has as many cations as this one. What HSE06 adds to the blank is taken from a blank with eight. No cell was tested for whether bonds still join the silica to the hafnia.", "check_against_measurements": "At this dose the method failed its check. With La, Al and Y, mean shifts from the blank were 0.165 V off, where predicting no shift gives 0.166, though the three came out in the measured order. From the stack with no layer, which wasn't the check's zero, they were 0.05 V off. The measured values were interpolated or scaled from other doses, and the other elements and quantities are unchecked at this one. No measured shift was compared for Bi. No measured shift was compared for Sn.", "limits": "There is no silicon channel, gate metal or fixed charge, and the layer was put at the interface by hand. The potentials have no explicit long-range electrostatics. PET-MAD's energies favour large dipoles more than r²SCAN's do, so it probably exaggerates differences between layers. The slab's free faces can set its gap. The melt's height is fixed by an assumed volume for each oxide, which the added thickness mostly repeats.", "note": "This is one small glass. Its step scatters from glass to glass by 0.6 to 1.2 V, depending on the layer, so only the mean of many is a prediction. A state's shares are as the DFT code divides it among the atoms, and another division would give other shares.", "zero_of_the_shifts": "The blank only adds HfO₂ to HfO₂, which should shift nothing, yet its vacuum step lies 0.21 ± 0.05 V from that of the stack with no layer, for an unknown cause. So the zero of these shifts is unsure by about that much, and those from the blank were mostly more negative than the measured ones. This layer's mean shift is negative from the blank and positive from the stack with no layer, so the calculation doesn't show which way it moves a threshold.", "threshold_shift_of_all_cells_V": {"mean": -0.192, "standard_error": 0.061, "cells": 123, "mean_from_the_stack_with_no_layer": 0.01}, "r2SCAN": {"vacuum_step_hafnia_less_silica_eV": -1.204, "slab_gap_eV": 3.234, "highest_filled_state_shares": {"O": 0.82, "Si": 0.02, "Hf": 0.03, "Bi": 0.13, "Sn": 0.0}, "lowest_empty_state_shares": {"O": 0.42, "Si": 0.03, "Hf": 0.01, "Bi": 0.52, "Sn": 0.02}, "threshold_shift_V": -0.392, "largest_force_left_eV_per_angstrom": 0.083, "dopants": {"Bi": {"effective_coordination_number": 3.41, "oxygen_bond_angstrom": 2.229, "share_of_its_oxygens_on_Si": 0.62, "share_of_its_oxygens_on_Hf": 0.38}, "Sn": {"effective_coordination_number": 5.26, "oxygen_bond_angstrom": 2.052, "share_of_its_oxygens_on_Si": 0.56, "share_of_its_oxygens_on_Hf": 0.56}}, "Si_O_Si_bridges": 40, "oxygens_on_one_Si": 16, "O_O_bonds": 0}, "structure_from_the_learned_potentials": {"cell_angstrom": [10.5, 10.5, 28.0], "elements": "O O Si O O O O O O Si Si O Si Si Si O O O Si O O O Si O O O Si Si O O Si O O O Si O Si O O Si O O O O O Si O Si O Si Si O O Si Si Si O O O O O Si O O O O Si Si O O O O Hf O O Hf Hf O O Hf O O O Hf O O O O O O O O O Hf O O O Hf Hf O O Hf O Hf O O Hf O Hf O Hf O O O Hf O Hf Hf O O O O O Hf Hf O Hf Hf Hf Hf O O O O O O Hf O O O O Hf O O Bi O O O O O O Sn Sn O Bi", "tags": "01111011100000101111101111100001011011100010001001100011011011101101010121122121111122211211222211222111122221212111122222112112111111221122222211111111111", "positions_angstrom": [[4.499, 5.243, 8.029], [1.716, 2.859, 9.99], [6.014, 4.464, 13.984], [7.298, 5.022, 13.149], [3.286, 6.405, 12.946], [5.368, 9.921, 7.859], [4.734, 3.902, 13.112], [9.414, 0.944, 10.716], [1.434, 5.113, 11.479], [0.792, 3.009, 8.68], [7.914, 2.068, 6.405], [8.447, 5.785, 8.539], [2.76, 0.124, 5.665], [0.438, 2.083, 5.895], [7.589, 6.434, 9.79], [2.792, 8.955, 5.252], [0.454, 4.647, 17.125], [9.945, 8.934, 11.384], [0.188, 7.37, 14.313], [8.527, 6.218, 11.117], [1.971, 7.558, 10.88], [0.823, 3.657, 5.51], [2.645, 6.191, 11.49], [6.106, 0.979, 9.868], [1.414, 10.224, 11.541], [7.648, 2.927, 10.84], [1.298, 3.516, 11.449], [3.788, 9.513, 8.053], [1.086, 4.467, 7.961], [6.609, 2.054, 5.4], [2.963, 7.455, 6.082], [6.965, 7.926, 9.71], [4.731, 3.863, 5.775], [5.866, 1.565, 12.271], [4.881, 4.885, 9.604], [4.02, 1.155, 5.246], [3.419, 3.088, 13.654], [1.076, 8.164, 13.214], [3.766, 5.678, 10.45], [8.201, 5.135, 7.082], [9.337, 1.757, 5.652], [6.716, 5.608, 6.513], [10.23, 3.18, 11.769], [8.079, 3.522, 7.109], [2.84, 0.066, 7.284], [6.01, 0.874, 8.275], [6.322, 5.451, 9.961], [5.057, 2.26, 5.933], [9.622, 5.495, 6.311], [9.206, 2.561, 10.651], [6.125, 2.318, 10.892], [3.342, 8.028, 7.559], [1.396, 0.926, 5.205], [5.08, 5.308, 6.5], [1.055, 8.606, 11.67], [8.19, 6.33, 12.694], [7.493, 1.018, 7.596], [2.318, 2.878, 12.497], [5.377, 5.854, 14.681], [1.676, 6.366, 6.099], [5.053, 3.329, 10.163], [5.509, 3.66, 17.93], [9.756, 3.075, 9.237], [4.261, 6.503, 5.702], [3.784, 9.46, 9.691], [9.546, 6.44, 13.585], [0.707, 5.04, 6.449], [10.273, 0.032, 11.728], [0.707, 1.94, 7.477], [0.978, 2.103, 15.835], [5.08, 1.998, 7.546], [3.666, 1.608, 14.228], [9.016, 4.723, 21.256], [4.237, 8.11, 15.558], [5.247, 4.812, 19.121], [3.765, 2.136, 22.362], [7.265, 2.137, 22.364], [8.775, 0.352, 15.668], [5.514, 6.086, 22.737], [0.205, 0.445, 15.137], [5.801, 7.254, 18.403], [1.936, 2.229, 18.406], [3.584, 8.207, 18.163], [5.414, 8.972, 17.378], [0.261, 8.86, 20.98], [9.018, 3.281, 22.786], [3.764, 8.859, 20.977], [9.083, 2.139, 18.397], [5.876, 2.249, 18.678], [3.769, 6.137, 20.778], [9.923, 8.479, 15.232], [8.982, 4.958, 19.209], [7.259, 8.858, 20.979], [9.009, 9.972, 21.263], [7.263, 6.139, 20.778], [9.01, 0.837, 22.736], [9.08, 10.157, 19.185], [2.016, 9.168, 17.328], [5.512, 9.975, 21.266], [7.269, 3.609, 20.97], [2.014, 3.278, 22.78], [2.009, 3.565, 16.778], [2.813, 4.067, 14.831], [8.768, 9.002, 16.818], [1.032, 7.609, 17.907], [0.265, 6.14, 20.777], [5.517, 4.725, 21.255], [5.514, 0.84, 22.743], [0.262, 7.382, 22.366], [5.316, 10.225, 19.13], [3.763, 7.383, 22.366], [6.461, 3.201, 14.893], [9.009, 8.527, 22.791], [0.188, 10.203, 17.202], [7.528, 1.007, 18.758], [3.34, 5.555, 16.852], [7.366, 5.953, 18.507], [0.263, 2.136, 22.36], [2.013, 6.083, 22.733], [3.767, 3.607, 20.968], [2.013, 0.837, 22.733], [0.261, 0.888, 20.777], [8.824, 7.184, 17.866], [3.828, 1.196, 18.613], [7.26, 7.383, 22.367], [2.093, 10.298, 19.065], [0.216, 1.098, 18.696], [2.013, 9.97, 21.261], [3.867, 10.218, 14.636], [0.189, 5.949, 18.539], [6.993, 8.098, 16.019], [6.736, 4.469, 17.26], [2.069, 5.194, 19.166], [10.076, 0.562, 13.232], [3.771, 0.888, 20.779], [2.013, 8.526, 22.789], [3.746, 6.311, 18.646], [3.856, 0.013, 16.953], [7.26, 0.889, 20.78], [0.265, 3.608, 20.966], [5.51, 8.53, 22.795], [2.017, 4.722, 21.255], [9.013, 6.085, 22.735], [5.516, 3.283, 22.781], [7.16, 1.299, 14.179], [4.09, 3.054, 17.367], [7.225, 7.644, 12.899], [1.302, 6.571, 15.157], [4.674, 9.046, 13.119], [1.956, 9.804, 15.305], [7.152, 10.055, 17.488], [5.921, 7.908, 14.346], [3.238, 6.153, 14.929], [5.82, 10.407, 15.111], [5.572, 9.216, 10.82]]}, "structure_after_r2SCAN": {"cell_angstrom": [10.5, 10.5, 28.0], "elements": "O O Si O O O O O O Si Si O Si Si Si O O O Si O O O Si O O O Si Si O O Si O O O Si O Si O O Si O O O O O Si O Si O Si Si O O Si Si Si O O O O O Si O O O O Si Si O O O O Hf O O Hf Hf O O Hf O O O Hf O O O O O O O O O Hf O O O Hf Hf O O Hf O Hf O O Hf O Hf O Hf O O O Hf O Hf Hf O O O O O Hf Hf O Hf Hf Hf Hf O O O O O O Hf O O O O Hf O O Bi O O O O O O Sn Sn O Bi", "tags": "01111011100000101111101111100001011011100010001001100011011011101101010121122121111122211211222211222111122221212111122222112112111111221122222211111111111", "positions_angstrom": [[4.499, 5.243, 8.029], [1.701, 2.856, 9.995], [5.742, 4.184, 14.012], [6.956, 4.755, 13.084], [3.25, 6.413, 13.037], [5.368, 9.921, 7.859], [4.43, 3.688, 13.156], [9.419, 0.887, 10.635], [1.485, 4.975, 11.663], [0.792, 3.009, 8.68], [7.914, 2.068, 6.405], [8.447, 5.785, 8.539], [2.76, 0.124, 5.665], [0.438, 2.083, 5.895], [7.555, 6.416, 9.786], [2.792, 8.955, 5.252], [-0.02, 4.404, 17.126], [9.822, 8.811, 11.15], [-0.179, 7.105, 14.297], [8.386, 6.097, 11.166], [1.903, 7.452, 10.924], [0.823, 3.657, 5.51], [2.625, 6.119, 11.56], [6.077, 0.931, 9.864], [1.232, 10.037, 11.759], [7.608, 2.861, 10.76], [1.229, 3.4, 11.479], [3.788, 9.513, 8.053], [1.086, 4.467, 7.961], [6.609, 2.054, 5.4], [2.963, 7.455, 6.082], [6.953, 7.926, 9.719], [4.731, 3.863, 5.775], [5.778, 1.555, 12.232], [4.844, 4.867, 9.602], [4.02, 1.155, 5.246], [3.146, 2.849, 13.695], [0.67, 7.804, 13.121], [3.748, 5.641, 10.506], [8.201, 5.135, 7.082], [9.337, 1.757, 5.652], [6.716, 5.608, 6.513], [10.147, 3.13, 11.744], [8.079, 3.522, 7.109], [2.84, 0.066, 7.284], [6.01, 0.874, 8.275], [6.278, 5.453, 9.917], [5.057, 2.26, 5.933], [9.622, 5.495, 6.311], [9.165, 2.5, 10.603], [6.079, 2.29, 10.871], [3.342, 8.028, 7.559], [1.396, 0.926, 5.205], [5.08, 5.308, 6.5], [0.854, 8.422, 11.659], [7.849, 6.078, 12.692], [7.493, 1.018, 7.596], [2.113, 2.559, 12.504], [5.1, 5.541, 14.777], [1.676, 6.366, 6.099], [5.021, 3.311, 10.135], [4.97, 3.373, 18.005], [9.749, 3.056, 9.216], [4.261, 6.503, 5.702], [3.777, 9.445, 9.694], [9.124, 6.172, 13.69], [0.707, 5.04, 6.449], [10.083, -0.131, 11.688], [0.707, 1.94, 7.477], [0.531, 1.875, 15.679], [5.08, 1.998, 7.546], [3.461, 1.403, 14.314], [8.478, 4.515, 21.315], [3.803, 7.818, 15.521], [4.721, 4.547, 19.179], [3.227, 1.928, 22.42], [6.727, 1.929, 22.422], [8.248, 0.073, 15.63], [4.976, 5.877, 22.795], [-0.29, 0.185, 15.111], [5.28, 6.972, 18.301], [1.355, 1.973, 18.359], [3.018, 7.934, 18.135], [4.9, 8.777, 17.376], [-0.277, 8.651, 21.039], [8.479, 3.072, 22.844], [3.226, 8.65, 21.036], [8.469, 1.848, 18.366], [5.329, 1.966, 18.752], [3.231, 5.929, 20.836], [9.583, 8.263, 15.182], [8.466, 4.722, 19.258], [6.721, 8.649, 21.037], [8.471, 9.763, 21.322], [6.725, 5.93, 20.836], [8.472, 0.629, 22.794], [8.599, 9.973, 19.307], [1.426, 8.941, 17.378], [4.974, 9.767, 21.325], [6.731, 3.4, 21.028], [1.476, 3.07, 22.838], [1.496, 3.289, 16.73], [2.454, 3.841, 14.813], [8.263, 8.602, 16.71], [0.336, 7.423, 17.903], [-0.273, 5.931, 20.835], [4.979, 4.517, 21.313], [4.975, 0.632, 22.801], [-0.277, 7.174, 22.425], [4.786, 9.985, 19.139], [3.225, 7.175, 22.425], [6.227, 2.931, 14.905], [8.471, 8.318, 22.849], [-0.356, 10.036, 17.196], [6.966, 0.671, 18.8], [2.869, 5.276, 16.899], [6.815, 5.651, 18.537], [-0.275, 1.927, 22.419], [1.474, 5.875, 22.791], [3.229, 3.399, 21.026], [1.475, 0.628, 22.792], [-0.277, 0.68, 20.835], [8.242, 6.826, 17.774], [3.244, 0.948, 18.668], [6.721, 7.174, 22.426], [1.52, 10.055, 19.136], [-0.379, 0.862, 18.747], [1.474, 9.762, 21.32], [3.424, 10.011, 14.789], [-0.344, 5.688, 18.552], [6.582, 7.923, 15.819], [6.198, 4.154, 17.318], [1.531, 5.021, 19.216], [9.626, 0.26, 13.178], [3.232, 0.68, 20.838], [1.474, 8.318, 22.848], [3.248, 6.071, 18.68], [3.206, -0.248, 17.045], [6.722, 0.68, 20.838], [-0.273, 3.4, 21.024], [4.972, 8.321, 22.854], [1.478, 4.514, 21.313], [8.475, 5.877, 22.793], [4.977, 3.074, 22.84], [6.584, 0.894, 14.339], [3.551, 2.78, 17.426], [6.809, 7.348, 12.834], [0.949, 6.319, 15.134], [4.554, 9.097, 13.271], [1.476, 9.581, 15.317], [6.761, 9.552, 17.69], [5.44, 7.546, 14.242], [2.889, 5.902, 14.992], [5.214, 10.245, 15.658], [5.553, 9.195, 10.827]]}, "run_times": ["melt and quench of 2 cells with the learned potential PET-MAD, 64 runs (155 atoms): 1,879 to 5,284 s each on 4 vCPUs (AMD EPYC, Intel Xeon).", "r²SCAN relaxation, 128 runs (155 atoms): 81 to 1,087 s each on 16 vCPUs (AMD EPYC, Intel Xeon).", "HSE06 single point, 4 runs (155 atoms): 502 to 830 s each on 16 vCPUs (AMD EPYC, Intel Xeon)."]}